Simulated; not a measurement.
{"material": "amorphous Nb₆₉Ti₃₁ oxide", "nominal_atomic_percent": {"Nb": 20.63, "O": 70.1, "Ti": 9.27}, "how_its_cells_were_made": "The learned potential PET-MAD-S 1.6 cooled 6 melts of about 97 atoms (starting temperature 3300 to 3800 K) at 73 to 84 K/ps, with its pressure corrected to DFT's, to 45% of their starting temperature, and then to 300 K in a few ps. VASP, in r²SCAN+rVV10 without spin, then relaxed each glass's atoms and volume at 0 K. Springs kept the hot anions from pairing. So fast a quench leaves more disorder than a real glass has, and the composition may really crystallise or unmix.", "cells": 6, "density": {"method": "The volume that VASP's r²SCAN+rVV10 gave after the learned potential's quench.", "known_error": "It was 4% from the measured density (root mean square) in 45 oxide glasses and dense films.", "g_per_cm3": 4.19}, "thermal_conductivity": {"method": "Calculated by the harmonic theory of Allen and Feldman, in r²SCAN+rVV10 without spin, by our plane-wave PAW DFT code. That relaxed each cell's atoms again at its volume, to 0.003 eV/Å, and found its force constants by perturbation theory, at 500 eV and Γ. They were interpolated to 4×4×4 wavevectors, with the long-ranged forces of the Born charges. A mode's diffusivity sums its couplings to the others by the heat flux, and we gave that sum's delta function a Gaussian's standard deviation of 1.1 to 1.2 meV, which is four spacings of the lower half of the modes. The modes have Bose–Einstein statistics, and the structure is frozen at every temperature. Anharmonicity, the long free paths of sound waves, any electrons' heat and a film's interfaces are left out.", "known_error": "It usually reads low, and it failed its check on films. For about 55 bulk oxide glasses at room temperature, it gave a median 0.8 of the measured value, and 0.65 to 1.1 for eight in ten. About a quarter of those were measured as diffusivities, which we multiplied by our own heat capacities. For 19 oxide and nitride films the median was 0.8 too, but that range was 0.5 to 1.6, and it predicted the changes between one laboratory's films no better than assuming none. In–Zn and In–Ga–Zn oxides read 0.45 to 0.75, and no oxide of Hf or Zr could be checked. Other temperatures are nearly unchecked, and the cold values can be much lower still, as Si₃N₄'s was at 100 K.", "numerical_tests": "In tests on three to fourteen oxide cells each, other k-points, a higher cutoff or HSE06 moved the value at 300 K by under 2%. Twice the atoms moved Al₂O₃'s by 2%, and SiO₂'s by −1 ± 8%. VASP's force constants, with our own sum, agreed within 3% in two cells.", "cautions": ["Some of these results are doubtful; see the notes after them."], "at_300_k_w_per_m_k": 0.854, "its_standard_error_over_the_cells": 0.02, "by_cell_at_300_k_w_per_m_k": {"1": 0.78, "2": 0.883, "3": 0.809, "4": 0.932, "5": 0.882, "6": 0.84}, "thermal_diffusivity_at_300_k_mm2_per_s": 0.386, "by_temperature_w_per_m_k": {"100 K": 0.424, "150 K": 0.592, "200 K": 0.71, "250 K": 0.794, "300 K": 0.854, "400 K": 0.932, "500 K": 0.977, "600 K": 1.0}, "notes_on_the_results": {"cautions": ["In cells 4 and 5, some interpolated modes away from Γ are imaginary, and are left out."]}}, "minimum_thermal_conductivity": {"method": "Cahill and Pohl's formula, for comparison, with the speeds of sound from Voigt's averages of VASP's r²SCAN+rVV10 elastic constants. For those a learned potential proposed how the ions follow a strain.", "known_error": "For about 75 oxides and nitrides, the value at 300 K was a median 1.0 times the measured one, and 0.7 to 1.6 for eight in ten. Such cells' Young's moduli average about a fifth under the measured ones, so the speeds are probably a tenth low.", "longitudinal_and_transverse_speeds_km_per_s": [4.88, 2.72], "at_300_k_w_per_m_k": 0.9, "at_high_temperature_w_per_m_k": 1.0}, "thermodynamics": {"method": "Our harmonic sums over the same r²SCAN+rVV10 modes of our DFT code, at constant volume.", "known_error": "They weren't checked against measurements. They leave out anharmonicity, expansion, the glass transition and the configurational entropy.", "heat_capacity_j_per_g_k": {"100 K": 0.21, "150 K": 0.324, "200 K": 0.412, "250 K": 0.478, "300 K": 0.528, "400 K": 0.592, "500 K": 0.63, "600 K": 0.653}, "vibrational_entropy_at_300_k_j_per_k_and_mole_of_atoms": 18.8, "zero_point_energy_mev_per_atom": 72.4}, "vibrations": {"method": "Our sums over the same harmonic r²SCAN+rVV10 modes and Allen–Feldman diffusivities of our DFT code, with the cells pooled. A participation ratio is 1 where all atoms share a mode's energy equally.", "known_error": "They weren't checked against measurements. In four cells of various glasses, VASP's wavenumbers agreed within about 5 cm⁻¹ (root mean square). So small a cell describes the lowest band poorly, and overstates a localised mode's participation ratio.", "columns": ["per cent of the modes", "their mean diffusivity in mm²/s", "per cent of the conductivity at 300 K", "their mean participation ratio at Γ", "per cent of the infrared intensity at Γ, by the Born charges of every cell"], "by_wavenumber_per_cm": {"0 to 100": [7.8, 0.683, 18.4, 0.33, 0.9], "100 to 200": [16.9, 0.46, 26.1, 0.44, 5.6], "200 to 300": [18.1, 0.39, 22.1, 0.47, 14.4], "300 to 400": [15.2, 0.323, 13.8, 0.43, 13.9], "400 to 500": [12.8, 0.26, 8.0, 0.34, 16.7], "500 to 600": [9.5, 0.249, 4.8, 0.28, 21.0], "600 to 700": [8.4, 0.242, 3.4, 0.27, 18.0], "700 to 800": [3.1, 0.221, 0.9, 0.21, 5.1], "800 to 900": [4.6, 0.364, 1.7, 0.25, 2.8], "900 to 1000": [3.5, 0.225, 0.7, 0.17, 1.6], "1000 to 1100": [0.1, 0.015, 0.0, 0.07, 0.0]}}, "dielectric_response": {"method": "Perturbation theory in r²SCAN+rVV10 by our DFT code, on a shifted 2×2×2 mesh, with the ions' part from the harmonic modes at Γ. One soft mode can dominate that part in a cell, so these are medians over every cell.", "known_error": "These weren't themselves checked against measurements. In 356 oxide cells both constants were a median 2% above those of a method in VASP, whose static constant erred by about 25% against measured oxides. That one was 1.6 to 1.8 times too high for five of nine films with much La or Zr, and only 0.4 to 0.6 of the four highest measured constants, those of Nb₂O₅, SrTa₂O₆, LaLuO₃ and a bismuth borate.", "electronic_dielectric_constant": 4.84, "static_dielectric_constant": 28.1, "mean_born_charges_e": {"Nb": 6.44, "O": -2.61, "Ti": 5.44}}, "run_times": ["r²SCAN+rVV10 relaxation, perturbation theory with a field and Allen–Feldman sums in our DFT code, 6 runs (97 atoms): 479 to 627 s each on 16 vCPUs (AMD EPYC)."]}